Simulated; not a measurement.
{"subject": "Ge with Si on 1.85% of the Ge sites (8.1×10²⁰ cm⁻³)", "series": ["Dopants on 1.85% of the Ge sites of Ge (8.1×10²⁰ cm⁻³)", "Si in Ge"], "host": {"name": "Ge", "space_group": "Fd-3m", "conventional_vectors_ang": {"a": [5.676, 0.0, 0.0], "b": [0.0, 5.676, 0.0], "c": [0.0, 0.0, 5.676]}, "about": "Its lattice was relaxed beforehand in our DFT code, with r²SCAN. Its conduction edge is taken at L, whose valleys hold nearly all of its electrons, though at this lattice most of these methods put the valley at Γ a little lower.", "conduction_edge_at": "L", "valence_edge_at": "Γ"}, "cell": {"about": "One neutral dopant in a periodic cell with the undoped lattice, so the dopants form an ordered array, all of them substitutional, with no pairs, clusters or compensating defects. It doesn't show whether so much can be dissolved, or how much of it would be active in a real sample. In particular, one neutral dopant can't form a negative DX centre by taking another's electron.", "formula": "Ge53Si", "nearest_dopants_apart_ang": 12.0, "vectors_ang": [[0.0, 8.515, 8.515], [8.515, 0.0, 8.515], [8.515, 8.515, 0.0]]}, "structure": {"method": "r²SCAN in VASP 6.6.1 (our patched build), on a k-mesh of 3×3×3, through Γ, with our own optimiser. PBEsol first relaxed 6 starts with no symmetry in a cell of 64 atoms: the dopant on its site, with its neighbours moved out or in, with a bond broken in either of two ways, and shaken. r²SCAN then relaxed the lowest few there, each with the symmetry that it nearly had, and the best once more with no symmetry and a bond stretched. The lowest, and up to three others that might be lower at this concentration, were then relaxed in this cell. A form with less symmetry is taken only if it's lower by about 0.03 eV. In r²SCAN, a dopant whose valence differs from the replaced atom's began with a moment, and unless one is given lost it, or was lower without it. A hybrid's own relaxation, which wasn't run, might trap a carrier that this leaves free.", "site": "Ge site, beside 4 Ge", "point_group": "-43m", "keeps_the_site's_symmetry": true, "dopant's_move_ang": 0.0, "bonds_ang": ["Ge 2.422", "Ge 2.422", "Ge 2.422", "Ge 2.422"], "the_replaced_atom's_bonds_ang": ["Ge 2.458", "Ge 2.458", "Ge 2.458", "Ge 2.458"], "atoms_near_the_dopant_ang": ["Si 0.000 0.000 0.000", "Ge -1.398 1.398 1.398", "Ge 1.398 -1.398 1.398", "Ge -1.398 -1.398 -1.398", "Ge 1.398 1.398 -1.398", "Ge 2.834 2.834 0.000", "Ge -2.834 -2.834 0.000", "Ge 2.834 0.000 2.834", "Ge 0.000 -2.834 2.834", "Ge -2.834 0.000 -2.834", "Ge 0.000 2.834 -2.834", "Ge 0.000 2.834 2.834", "Ge -2.834 0.000 2.834", "Ge -2.834 2.834 0.000", "Ge 0.000 -2.834 -2.834", "Ge 2.834 0.000 -2.834", "Ge 2.834 -2.834 0.000"]}, "lattice_strain": {"method": "r²SCAN in VASP 6.6.1 (our patched build): the doped cell's stress, less the undoped cell's and corrected for the plane waves' cutoff and the forces left on its atoms, over the host's stiffness. This is the strain that would free the cell, to first order, averaged over the dopant's orientations. It includes the free carriers' own effect. The bands below are at the undoped lattice, and the gap's further change is the undoped host's under this strain, in r²SCAN.", "known_error": "Against measured lattices, for 17 dopants in Si, Ge, diamond, GaAs, GaSb and two oxides, the median error in the strain over the dopants' density was 0.25 Å³, or 9%, with every sign right, which passed our check. In those oxides, Nb's in SrTiO₃ was 1% too large, and Sn's in In₂O₃ 37% too small. It has no layered host.", "mean_linear_strain_percent": -0.087, "linear_strain_over_the_dopants'_density_ang3": -1.07, "gap's_further_change_eV": 0.009}, "bands": {"method": "Each method is a self-consistent run in VASP 6.6.1 (our patched build) on the structure above, with a Gaussian smearing of 0.08 eV and no spin–orbit coupling. Our own script unfolds its orbitals by projecting them on the host's Bloch states. A doped cell's band edge is where most of the weight of the host's edge state has gone, so the dopant's own states may lie in the gap beyond it. Where the dopant splits degenerate states, an edge or valley is the mean of those that fold onto one k-point of the cell. Changes are from the same cell with no dopant, and an edge's own shift is against the mean potential at the cores of the host's atoms beyond the dopant's neighbours. A share on an atom is that of the weight within all the atoms' spheres. Carriers count as free where over half of their orbital (or 35%, if that gives a whole number of them) lies on the host's few states nearest the edge, or nearly all on its nearest dozen, and the edge itself holds some. Two filled orbitals that share one such state evenly count as one. The plane waves reach 330 eV, with the PAW files Ge_GW and Si_GW. The array folds host states near the conduction edge onto each other, and the dopant's self-consistent potential mixes them. The scattering potential is the root-mean-square matrix element between those that first become nearly level, about 0.25 eV from the edge and 0.64 Å⁻¹ apart, times the cell's volume. Where a second band is nearly level at the same wavevector, the mean includes the element with it too, which may be zero by symmetry. In the Born approximation the rate of scattering between them goes as its square. It isn't a mobility, and says nothing of scattering between other states. It's left out where the dopant mixes them strongly with further levels.", "known_error": "It missed our check on the differences between one host's dopants. In our tests on F in ZnO and Al in Si, a cutoff of 620 eV with finer grids moved the meta-GGAs' change of gap, Fermi level and mass by at most 1%. For Al in 54 atoms of Si, a finer k-mesh moved HSE06's by 3%, 1% and under 1%. The array's shape matters. For 147 dopants in two shapes of cell, scaled to one concentration, r²SCAN's change of gap differed by a median of 0.012 eV (28% of it), and for one in ten by over 0.04 eV, or more than its own size.", "HSE06, a screened hybrid": {"k_mesh": "2×2×2, through Γ", "spin": "It was run without spin.", "outcome": "It gives no free carriers.", "undoped_gap_eV": 0.752, "gap_change_eV": 0.016, "conduction_edge": {"shift_eV": 0.004, "weight_kept_percent": 100, "on_the_dopant_percent": 1.5}, "valence_edge": {"shift_eV": -0.012, "weight_kept_percent": 100, "on_the_dopant_percent": 1.1}, "gap_between_the_cell's_filled_and_empty_bands_at_the_k_points_run_eV": 0.75, "next_valleys": [{"band": "conduction", "at": "Γ", "from_the_edge_when_undoped_eV": -0.035, "change_eV": 0.017}, {"band": "conduction", "at": "0.81 of the way from Γ to X", "from_the_edge_when_undoped_eV": 0.318, "change_eV": -0.016}], "conduction_band_at_the_level_that_one_electron_for_each_dopant_would_reach": {"slope_over_the_undoped_band's": 0.99, "at_each_pair_of_k_points": [1.0, 1.0, 0.99, 0.99], "with_only_the_seven_nearest_put_down_to_the_array": 0.99, "with_the_array's_own_slowing": 0.99, "weight_kept_percent": 100, "on_the_dopant_percent": 1.7, "mostly_in_its_shell": "p", "on_the_replaced_atom_when_undoped_percent": 1.9}, "notes": ["In this method the undoped conduction band has another state 0.03 eV further into the gap than the edge that is followed, and so a narrower gap than is given."]}, "r²SCAN, a meta-GGA": {"k_mesh": "6×6×6, through Γ", "spin": "It was run without spin.", "outcome": "It gives no free carriers.", "undoped_gap_eV": 0.448, "gap_change_eV": 0.016, "conduction_edge": {"shift_eV": 0.004, "weight_kept_percent": 100, "on_the_dopant_percent": 1.5}, "valence_edge": {"shift_eV": -0.012, "weight_kept_percent": 100, "on_the_dopant_percent": 1.1}, "gap_between_the_cell's_filled_and_empty_bands_at_the_k_points_run_eV": 0.42, "next_valleys": [{"band": "conduction", "at": "Γ", "from_the_edge_when_undoped_eV": -0.062, "change_eV": 0.018}, {"band": "conduction", "at": "0.81 of the way from Γ to X", "from_the_edge_when_undoped_eV": 0.346, "change_eV": -0.018}], "conduction_band_at_the_level_that_one_electron_for_each_dopant_would_reach": {"slope_over_the_undoped_band's": 0.99, "at_each_pair_of_k_points": [1.0, 1.0, 0.99, 0.99], "with_only_the_seven_nearest_put_down_to_the_array": 0.99, "with_the_array's_own_slowing": 0.99, "weight_kept_percent": 100, "on_the_dopant_percent": 1.8, "mostly_in_its_shell": "p", "on_the_replaced_atom_when_undoped_percent": 1.9}, "notes": ["In this method the undoped conduction band has another state 0.06 eV further into the gap than the edge that is followed, and so a narrower gap than is given."]}, "TASK, a meta-GGA made for band gaps": {"k_mesh": "6×6×6, through Γ", "spin": "It was run without spin.", "outcome": "It gives no free carriers.", "undoped_gap_eV": 0.785, "gap_change_eV": 0.017, "conduction_edge": {"shift_eV": 0.005, "weight_kept_percent": 100, "on_the_dopant_percent": 1.4}, "valence_edge": {"shift_eV": -0.012, "weight_kept_percent": 100, "on_the_dopant_percent": 1.1}, "gap_between_the_cell's_filled_and_empty_bands_at_the_k_points_run_eV": 0.748, "next_valleys": [{"band": "conduction", "at": "Γ", "from_the_edge_when_undoped_eV": -0.077, "change_eV": 0.022}, {"band": "conduction", "at": "0.81 of the way from Γ to X", "from_the_edge_when_undoped_eV": 0.439, "change_eV": -0.028}], "conduction_band_at_the_level_that_one_electron_for_each_dopant_would_reach": {"slope_over_the_undoped_band's": 1.0, "at_each_pair_of_k_points": [1.0, 1.0, 0.99, 0.99], "with_only_the_seven_nearest_put_down_to_the_array": 1.0, "with_the_array's_own_slowing": 0.99, "weight_kept_percent": 99, "on_the_dopant_percent": 1.9, "mostly_in_its_shell": "p", "on_the_replaced_atom_when_undoped_percent": 1.9}, "scattering_potential_for_electrons_eV_ang3": 22.0, "notes": ["The cell's own gap is narrower than that between these edges, since other states lie between them.", "In this method the undoped conduction band has another state 0.08 eV further into the gap than the edge that is followed, and so a narrower gap than is given."]}, "LAK, a meta-GGA made for gaps and bonding": {"k_mesh": "6×6×6, through Γ", "spin": "It was run without spin.", "outcome": "It gives no free carriers.", "undoped_gap_eV": 0.754, "gap_change_eV": 0.017, "conduction_edge": {"shift_eV": 0.004, "weight_kept_percent": 100, "on_the_dopant_percent": 1.5}, "valence_edge": {"shift_eV": -0.013, "weight_kept_percent": 100, "on_the_dopant_percent": 1.1}, "gap_between_the_cell's_filled_and_empty_bands_at_the_k_points_run_eV": 0.771, "next_valleys": [{"band": "conduction", "at": "Γ", "from_the_edge_when_undoped_eV": 0.032, "change_eV": 0.016}, {"band": "conduction", "at": "0.81 of the way from Γ to X", "from_the_edge_when_undoped_eV": 0.3, "change_eV": -0.018}], "conduction_band_at_the_level_that_one_electron_for_each_dopant_would_reach": {"slope_over_the_undoped_band's": 0.99, "at_each_pair_of_k_points": [1.0, 1.0, 0.99, 0.99], "with_only_the_seven_nearest_put_down_to_the_array": 0.99, "with_the_array's_own_slowing": 0.99, "weight_kept_percent": 99, "on_the_dopant_percent": 1.8, "mostly_in_its_shell": "p", "on_the_replaced_atom_when_undoped_percent": 1.9}}, "agreement": "The methods agree on the number of free carriers. At the undoped lattice the gap widens in HSE06, r²SCAN, TASK and LAK."}, "run_times": ["PBEsol relaxation of a doped cell in VASP, 6 runs (64 atoms): 216 to 466 s each on 8 vCPUs (AMD EPYC).", "r²SCAN relaxation of a doped cell in VASP (64 atoms): 230 s on 16 vCPUs (AMD EPYC).", "r²SCAN relaxation of a doped cell in VASP (64 atoms): 662 s on 32 vCPUs (AMD EPYC).", "r²SCAN relaxation of a doped cell in VASP (54 atoms): 840 s on 8 vCPUs (AMD EPYC).", "r²SCAN stress of the doped cell in VASP (54 atoms): 664 s on 16 vCPUs (AMD EPYC).", "r²SCAN stress of the undoped cell in VASP (54 atoms): 548 s on 16 vCPUs (Intel Xeon).", "r²SCAN bands of the doped cell in VASP (54 atoms): 535 s on 16 vCPUs (AMD EPYC).", "r²SCAN bands of the undoped cell in VASP (54 atoms): 566 s on 16 vCPUs (AMD EPYC).", "TASK bands of the doped cell in VASP (54 atoms): 766 s on 16 vCPUs (AMD EPYC).", "TASK bands of the undoped cell in VASP (54 atoms): 550 s on 16 vCPUs (AMD EPYC).", "LAK bands of the doped cell in VASP (54 atoms): 764 s on 16 vCPUs (AMD EPYC).", "LAK bands of the undoped cell in VASP (54 atoms): 902 s on 16 vCPUs (AMD EPYC).", "HSE06 bands of the doped cell in VASP (54 atoms): 1,523 s on 32 vCPUs (AMD EPYC).", "HSE06 bands of the undoped cell in VASP (54 atoms): 1,651 s on 32 vCPUs (AMD EPYC)."]}